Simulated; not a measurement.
{"formula": "TlPbTeI", "space_group": "R3m", "property": "relaxed structure and formation energy", "method": {"name": "r²SCAN+rVV10", "program": "dft"}, "notes": ["A learned potential took the relaxation's first steps, and DFT finished it. No distortion of lower symmetry was looked for, except any that an order of spins or orbitals brings, so the crystal may be unstable against one.", "The values with spin–orbit coupling rest on a further run, with no atom moved. All the others leave it out. In our tests on four compounds of Pb, formation energies lay 0.12 eV per atom below measured enthalpies on average without the coupling, and 0.03 below with it.", "The hull is built from a list of measured and predicted phases of these elements, in the same method. Most of those were relaxed by a learned potential and then loosely by DFT, which in a few left the potential's cell as it was.", "Without spin–orbit coupling, which lowers free atoms of Tl, Pb, Bi and Po, the cohesive energy is too high.", "Our list of phases has no other structure of this formula, so none was compared.", "Its two gaps alone don't show whether spin–orbit coupling has inverted the bands.", "Without spin–orbit coupling, the gap in r²SCAN+rVV10 of a compound of Pb, Bi or Po can be far wider than the real one, as it is in PbTe and Bi₂Te₃.", "With spin–orbit coupling a gap in r²SCAN+rVV10 is usually too narrow, unless the bands are inverted, so it needn't be nearer the real one than the gap without."], "values": {"formation_energy_eV_per_atom": -0.556, "energy_above_hull_meV_per_atom": 51, "cohesive_energy_eV_per_atom": 2.91, "band_gap_eV": 1.2, "gap_is_direct": false, "least_direct_gap_eV": 1.34, "density_g_per_cm3": 7.27, "volume_Å3_per_atom": 38.05, "magnetic_order": "none", "formation_energy_with_spin_orbit_eV_per_atom": -0.473, "band_gap_with_spin_orbit_eV": 0.66, "least_direct_gap_with_spin_orbit_eV": 0.71, "dimensions_of_bonding": 3, "is_polar": true, "nearest_neighbours_Å": {"Pb–Te": 3.13, "Tl–Te": 3.39, "Pb–I": 3.43}, "neighbours": {"Tl": "3 Te at 3.39 Å and 3 I at 3.56 Å [TlTe₃I₃ trigonal prism]", "Pb": "3 Te at 3.13 Å and 3 I at 3.43 Å [PbTe₃I₃ octahedron, angles 84 to 94°]", "Te": "3 Pb at 3.13 Å and 3 Tl at 3.39 Å", "I": "3 Pb at 3.43 Å and 3 Tl at 3.56 Å"}, "lowest_mixture_of_other_formulas": [{"formula": "TlI", "space_group": "Cmcm", "share_of_atoms": 0.5, "formation_energy_eV_per_atom": -0.724, "structure_is_from": "the Materials Project"}, {"formula": "PbTe", "space_group": "Fm-3m", "share_of_atoms": 0.5, "formation_energy_eV_per_atom": -0.489, "structure_is_from": "the Materials Project"}], "energy_above_that_mixture_meV_per_atom": 51}, "structure": {"cell": {"a": 4.586, "c": 25.068}, "sites": [["Tl", "3a", 0, 0, 0], ["Pb", "3a", 0, 0, 0.1818], ["Te", "3a", 0, 0, 0.582], ["I", "3a", 0, 0, 0.7614]], "relaxed_in": "r²SCAN+rVV10", "before_relaxation": {"source": "a calculated one from the Alexandria database", "space_group": "R3m", "cell": {"a": 4.673, "c": 25.245}, "sites": [["Tl", "3a", 0, 0, 0], ["Pb", "3a", 0, 0, 0.1828], ["Te", "3a", 0, 0, 0.5826], ["I", "3a", 0, 0, 0.7633]]}}, "notes_on_the_results": {"notes": ["Through its 3 Te and 3 I, Tl shares a face with 1 Pb, edges with 6 Tl and 3 Pb, and corners with 9 Pb. Through its 3 Te and 3 I, Pb shares a face with 1 Tl, edges with 3 Tl and 6 Pb, and corners with 9 Tl.", "The formation energy is relative to hcp Tl, fcc Pb, trigonal Te and solid I₂.", "No moments survive from a start with parallel spins.", "The band gap is indirect, from Γ to the zone-boundary point k = (0.5, 0, 0.5). The least direct gap lies at Γ. Here k is in the reciprocal axes of the conventional cell."], "on_the_method": {"known_error": "On compounds with a large volume per atom in our tests, it missed measured formation enthalpies by 0.06 eV per atom and volumes by 1.7% on average. Its competing phases and elements may have used any of our builds. Put on one zero, their energies agreed within 0.13 meV per atom in nine of ten, but about one magnetic run in fifty ended in another state."}}, "run_times": {"relaxation_and_ground_state": ["The learned potential PET-MAD, first guess at the structure, which DFT may not use (4 atoms): 6 s on 4 vCPUs (AMD EPYC).", "r²SCAN+rVV10 single point, 2 runs (4 atoms): 6 s (49 k-points) and 12 s (64 k-points, spin-polarised) on 4 vCPUs (Intel Xeon).", "r²SCAN+rVV10 relaxation, 2 runs (4 atoms): 19 s (64 k-points, 6 steps) and 30 s (256 k-points, 5 steps) on 4 vCPUs (Intel Xeon).", "r²SCAN+rVV10 single point with band energies, 3 runs (4 atoms, 64 k-points): from 8 s (bands at 12 k-points) to 11 s (bands at 48 k-points) on 4 vCPUs (Intel Xeon), summing to 29 s.", "r²SCAN+rVV10+SOC single point with band energies (4 atoms, 49 k-points, bands at 10 k-points): 13 s on 4 vCPUs (Intel Xeon).", "r²SCAN+rVV10+SOC single point with band energies (4 atoms, 49 k-points, with a search for the band edges over many further k-points): 8 s on 16 vCPUs (Intel Xeon).", "Together these used 9.8 vCPU-minutes."]}}